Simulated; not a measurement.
{"formula": "VW2Pt8", "space_group": "C2/m", "property": "a calculation that gave no result", "of": {"calculation": "a calculation of field gradients", "settings": {"element": "Pt", "spin_orbit": false}}, "method": {"name": "a calculation of field gradients, for the crystal as relaxed in r²SCAN", "program": "dft"}, "notes": ["The remaining notes are on the crystal's structure and ground state.", "r²SCAN can give a metal moments that are too large, or that the real one lacks, and can choose the wrong order."], "structure": {"cell": {"a": 14.164, "b": 3.913, "c": 6.239, "beta": 105.82}, "sites": [["V", "2a", 0, 0, 0], ["W", "4i", 0.2761, 0, 0.3626], ["Pt", "4i", 0.0958, 0, 0.447], ["Pt", "4i", 0.1814, 0, 0.9156], ["Pt", "4i", 0.3614, 0, 0.8097], ["Pt", "4i", 0.4532, 0, 0.2663]], "relaxed_in": "r²SCAN", "starting_structure": "a calculated one from the Alexandria database"}, "ground_state": {"method": "r²SCAN", "program": "dft", "energy_above_hull_meV_per_atom": 60, "magnetic_order": "antiferromagnetic"}, "notes_on_the_results": {"notes": ["The electrons settled in another state when they were calculated again."]}, "run_times": {"this_calculation": ["r²SCAN single point with electric field gradients, 2 runs (22 atoms, 640 k-points, spin-polarised, 800 eV cutoff): 8.4 to 11 min each on 32 vCPUs.", "r²SCAN single point with electric field gradients, 3 runs (22 atoms, 324 k-points, spin-polarised, 800 eV cutoff): 7.9 to 10 min each on 16 vCPUs (AMD EPYC), summing to 26 min.", "Together these used 17 vCPU-hours."]}}